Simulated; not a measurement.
{"formula": "YMnO3", "space_group": "P2_1/c", "property": "magnetic ground state among collinear orders", "method": {"name": "r²SCAN+U (U = 1.7 eV on Mn)", "program": "dft", "known_error": "On oxides and halides with a U in our tests, it told rightly whether a magnet has a net moment or is an antiferromagnet in 158 of 184, missed measured ordered moments by 0.3 μB on average, and gave an order to 10 of 11 that really have none. Its competing phases and elements may have used any of our builds. Put on one zero, their energies agreed within 0.13 meV per atom in nine of ten, but about one magnetic run in fifty ended in another state."}, "notes": ["The moments are spins alone, and a site's is that within a sphere whose radius is about 0.4 of its atom's shortest bond.", "A label such as O2 counts that element's sites, in the structure's order.", "In our tests on oxides, the gap in r²SCAN with a U missed measured ones by 0.5 eV on average, and was about as often too wide as too narrow."], "caution": "Some of these results are doubtful; see the notes after them.", "structure": {"cell": {"a": 5.607, "b": 6.613, "c": 6.83, "beta": 91.38}, "sites": [["Y", "4e", 0.153, 0.1563, 0.331], ["Mn", "4e", 0.388, 0.6989, 0.4319], ["O", "4e", 0.0846, 0.6698, 0.879], ["O", "4e", 0.2923, 0.0984, 0.0247], ["O", "4e", 0.4327, 0.6353, 0.1616]], "relaxed_in": "r²SCAN+U (U = 1.7 eV on Mn)", "starting_structure": "a calculated one from the Alexandria database"}, "values": {"magnetic_order": "antiferromagnetic", "kind_of_order_is_decided_in_this_method": true, "net_moment_μB_per_formula_unit": 0.0, "site_moments_μB": {"Mn": [3.3, -3.3], "O2": [0.07, -0.07]}, "list_of_orders": [{"order": "the ground state's order (spins opposed in all of the Mn–Mn pairs at 3.07 Å, none at 3.48 Å and none at 5.17 Å)", "energy_meV_per_magnetic_atom": -15.7}, {"order": "spins opposed in all of the Mn–Mn pairs at 3.07 Å, none at 3.48 Å and all at 5.17 Å", "energy_meV_per_magnetic_atom": -15.5}, {"order": "spins opposed in all of the Mn–Mn pairs at 3.07 Å, half at 3.48 Å and all at 5.17 Å", "energy_meV_per_magnetic_atom": -6.3}, {"order": "spins opposed in all of the Mn–Mn pairs at 3.07 Å, half at 3.48 Å and none at 5.17 Å", "energy_meV_per_magnetic_atom": -5.4}, {"order": "parallel spins", "energy_meV_per_magnetic_atom": 0}]}, "measured": ["Measured on YMnO3 (hexagonal, P63cm): saturation moment per atom 0.04 μB (in a saturating field, average per Mn over oxygen-deficient strained film on Al2O3 with coexisting ferromagnetic and antiferromagnetic regions, SQUID magnetometry)."], "ground_state": {"method": "r²SCAN+U", "program": "dft", "energy_above_hull_meV_per_atom": 88}, "notes_on_the_results": {"notes": ["By their coarse meshes of k-points, the list's energies can be several meV off.", "The crystal lies 88 meV per atom above another structure of this formula, a measured one (COD 2011820) in space group P6_3cm.", "Spins are opposed in all of the Mn–Mn pairs at 3.05 Å and in none at 3.48 Å. The spins form (100) layers 1.3 to 4.3 Å apart, two up and two down.", "This is the lowest state found from 13 collinear starts. The list's distances and energies, per Mn, are from rougher runs with fewer k-points, on the structure relaxed from parallel spins. With the two compared states relaxed and with the full k-points, this state lies 17.0 meV per Mn below parallel spins. The list leaves out further states, from −1.5 up.", "The electrons with a U may settle in several states, and this is the lowest that a search found in this cell."]}}